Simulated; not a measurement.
{"formula": "Mg5Ag4Sn", "space_group": "P4/mmm", "property": "optical response and colour of a metal", "method": {"name": "r²SCAN", "program": "dft", "known_error": "In our tests on 21 metals, its reflectance near 633 nm missed the measured one by 4 percentage points in the median, but by 19 to 28 in copper, TiN and AuAl₂, and in an earlier test by 38 in VN."}, "notes": ["The spectrum is that of independent particles, without local fields or spin–orbit coupling. The free electrons' damping isn't calculated, but taken as 0.1 eV. The transitions between bands are smeared by 0.1 eV, and their lifetimes, which would smooth peaks and dips, are left out.", "A reflectance is a flat surface's at normal incidence, and the colour is that of its mirror reflection in daylight. They and ε are means over polarisations. The film is free-standing and has that mean ε, and the sunlight is AM1.5G. The sphere is far smaller than the wavelength, and a value for a range is a mean over photon energy.", "r²SCAN puts the filled d bands of Ag too high, so any transitions from them begin too low, in a true metal by some tenths of an eV.", "The lowest plasmon is taken as the first energy at which ε₁ rises through zero with an ε₂ under 2, or under 5 if that zero is sharp. The strongest peak of energy loss can lie far higher. Over 8 eV ε₁ often grazes zero, so the plasmon can be many eV wide, and another zero could have counted. Its energy hasn't been tested against measurement."], "structure": {"cell": {"a": 3.331, "c": 17.251}, "sites": [["Mg", "1a", 0, 0, 0], ["Mg", "2g", 0, 0, 0.1889], ["Mg", "2g", 0, 0, 0.378], ["Ag", "2h", 0.5, 0.5, 0.0948], ["Ag", "2h", 0.5, 0.5, 0.2827], ["Sn", "1d", 0.5, 0.5, 0.5]], "relaxed_in": "r²SCAN", "starting_structure": "a calculated one from the Alexandria database"}, "values": {"unscreened_plasma_energy_of_free_electrons_eV": 7.33, "least_unscreened_plasma_energy_over_polarisations_eV": 6.21, "polarisation_of_plasmon_and_onset": "across c", "lowest_plasmon_eV": 9.36, "interband_onset_eV": null, "reflectance_percent": {"450 nm": 80, "550 nm": 83, "633 nm": 81, "650 nm": 80}, "permittivity_at_633_nm": {"ε1": -24, "ε2": 16}, "interband_ε2": {"0.5 eV": 92, "0.75 eV": 75, "1 eV": 45, "1.25 eV": 21, "1.5 eV": 20, "2 eV": 14, "3 eV": 5.9, "5 eV": 2.2}, "plasmonic_quality_−ε1/ε2_at_633_nm": 1.5, "colour_CIELAB": {"L*": 93, "a*": -1, "b*": 2, "C*": 3}, "sunlight_absorbed_by_an_opaque_piece_percent": 16, "daylight_through_a_10_nm_film_percent": 24, "width_of_hyperbolic_range_eV": 0.0, "absorption_of_a_small_sphere_in_water_um2_per_um3": {"400 to 700 nm": 12, "700 to 1350 nm": 1.8}, "mean_interband_ε2_from_800_to_2500_nm": 46}, "ground_state": {"method": "r²SCAN", "program": "dft", "energy_above_hull_meV_per_atom": 34, "magnetic_order": "none"}, "notes_on_the_results": {"notes": ["The free electrons' plasma energy is 7.33 eV (7.8 across c and 6.2 along c). The plasmon is given for light polarised across c, where the crystal conducts best. With the transitions between bands, the lowest plasmon lies at 9.36 eV, where that polarisation's ε₁ rises through zero and ε₂, with the free electrons' part, is 1.0.", "For light polarised across c, the ε₂ of the transitions between bands is already over 1 at 0.3 eV, the lowest energy that is looked at, so no onset is given. A clear window, in which it stays under 1 just above the plasmon, is looked for only where the plasmon lies under 5 eV.", "At 633 nm, depending on the polarisation, it reflects 80% across c and 83% along c, a contrast of 3 points.", "The absorption of a small sphere of it in water has no strong, clear peak between 0.5 and 5 eV, but rises to 239 μm² per μm³ by 5 eV. The sphere's plasmon needs ε₁ near −3.5 and a small ε₂."]}, "run_times": {"this_property": ["r²SCAN single point with independent-particle optics (10 atoms, 324 k-points, 162-point k-mesh for the optics, 128 bands, k·p interpolation between the k-points): 82 s on 4 vCPUs (AMD EPYC)."]}}